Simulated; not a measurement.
{"formula": "Sr3IrO6", "space_group": "P1", "property": "band gap", "method": {"name": "HSE06, without phonons or spin–orbit coupling", "program": "dft", "known_error": "In our one test on a magnet of a 4d or 5d metal HSE06's gap was about 2 eV wider than the measured one, and in 44 magnetic insulators of 3d metals it missed by 0.7 eV on average."}, "notes": ["Whether the gap is direct is judged in the zone of the magnetic cell, which is twice as large as the crystal's primitive cell and folds its bands.", "Spin–orbit coupling, which is left out, may change this gap.", "The remaining notes are on the crystal's structure and ground state.", "The magnetic orders were compared without spin–orbit coupling, which is strong on Ir, and can change which is lowest.", "r²SCAN can choose the wrong magnetic order, or give one to a crystal that really has none."], "caution": "The crystal's structure or ground state is in some doubt; see the notes after the results.", "structure": {"cell": {"a": 10.078, "b": 10.119, "c": 10.12, "alpha": 80.69, "beta": 71.33, "gamma": 60.66}, "sites": [["Sr", "1a", 0, 0, 0], ["Sr", "1a", 0.0034, 0.911, 0.3414], ["Sr", "1a", 0.0477, 0.3096, 0.0337], ["Sr", "1a", 0.1101, 0.6331, 0.8205], ["Sr", "1a", 0.1849, 0.9523, 0.6004], ["Sr", "1a", 0.3081, 0.2369, 0.3288], ["Sr", "1a", 0.3253, 0.574, 0.4484], ["Sr", "1a", 0.3328, 0.653, 0.0712], ["Sr", "1a", 0.4062, 0.968, 0.8441], ["Sr", "1a", 0.4421, 0.3072, 0.9481], ["Sr", "1a", 0.5463, 0.2241, 0.5733], ["Sr", "1a", 0.5924, 0.8779, 0.4676], ["Sr", "1a", 0.6305, 0.6246, 0.259], ["Sr", "1a", 0.7015, 0.9214, 0.0402], ["Sr", "1a", 0.7244, 0.5967, 0.9003], ["Sr", "1a", 0.8156, 0.2536, 0.7742], ["Sr", "1a", 0.8948, 0.2926, 0.4053], ["Sr", "1a", 0.9274, 0.594, 0.5539], ["Ir", "1a", 0.1738, 0.2685, 0.6873], ["Ir", "1a", 0.3433, 0.9436, 0.1862], ["Ir", "1a", 0.5016, 0.6077, 0.6971], ["Ir", "1a", 0.6627, 0.275, 0.2046], ["Ir", "1a", 0.8504, 0.9305, 0.6827], ["Ir", "1a", 1.0018, 0.6025, 0.1949], ["O", "1a", 0.0536, 0.2716, 0.5719], ["O", "1a", 0.0644, 0.7758, 0.5808], ["O", "1a", 0.0631, 0.3918, 0.2417], ["O", "1a", 0.0913, 0.1484, 0.8241], ["O", "1a", 0.1087, 0.6181, 0.3145], ["O", "1a", 0.1754, 0.0616, 0.3373], ["O", "1a", 0.1885, 0.532, 0.0344], ["O", "1a", 0.2111, 0.9555, 0.0806], ["O", "1a", 0.2527, 0.3811, 0.5449], ["O", "1a", 0.2903, 0.2607, 0.809], ["O", "1a", 0.3001, 0.7639, 0.8106], ["O", "1a", 0.3269, 0.7664, 0.2777], ["O", "1a", 0.3559, 0.0809, 0.6008], ["O", "1a", 0.368, 0.1119, 0.081], ["O", "1a", 0.4028, 0.4869, 0.6912], ["O", "1a", 0.4473, 0.3986, 0.1967], ["O", "1a", 0.4503, 0.7127, 0.5272], ["O", "1a", 0.5, 0.9187, 0.2692], ["O", "1a", 0.5226, 0.8022, 0.0416], ["O", "1a", 0.5515, 0.4973, 0.8702], ["O", "1a", 0.6034, 0.7286, 0.7017], ["O", "1a", 0.6026, 0.1357, 0.3267], ["O", "1a", 0.617, 0.3868, 0.3699], ["O", "1a", 0.645, 0.0848, 0.7852], ["O", "1a", 0.7072, 0.4566, 0.6039], ["O", "1a", 0.7083, 0.1699, 0.0355], ["O", "1a", 0.7333, 0.4143, 0.0898], ["O", "1a", 0.7747, 0.9071, 0.5434], ["O", "1a", 0.8214, 0.7774, 0.8004], ["O", "1a", 0.8163, 0.6485, 0.3521], ["O", "1a", 0.8831, 0.6075, 0.0725], ["O", "1a", 0.8833, 0.1587, 0.2132], ["O", "1a", 0.8837, 0.091, 0.5673], ["O", "1a", 0.9467, 0.8123, 0.1445], ["O", "1a", 0.9505, 0.9481, 0.8066], ["O", "1a", 0.9991, 0.4497, 0.78]], "relaxed_in": "r²SCAN", "starting_structure": "a guess, made by putting other elements into another crystal's structure, and relaxing or resizing it with learned potentials"}, "values": {"band_gap_eV": 1.92, "gap_type": "direct", "least_direct_gap_eV": 1.92, "band_gap_with_spin_orbit_eV": null}, "ground_state": {"method": "r²SCAN", "program": "dft", "energy_above_hull_meV_per_atom": 0, "band_gap_eV": 0.77, "band_gap_with_spin_orbit_eV": 0.58, "magnetic_order": "antiferromagnetic"}, "notes_on_the_results": {"notes": ["HSE06 with spin–orbit coupling isn't set up here for magnets. The change that the coupling makes in r²SCAN would leave a gap of 1.73 eV, but what it does to this partly filled shell there needn't hold in HSE06.", "The remaining notes are on the crystal's structure and ground state.", "The ground state's band edges weren't searched for again with spin–orbit coupling, so its gap with that may be too wide."]}, "run_times": {"this_property": ["HSE06 single point with band energies (120 atoms, 4 k-points, bands at 3 k-points, spin-polarised): 7.3 min on 32 vCPUs (AMD EPYC)."]}}